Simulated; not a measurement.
{"formula": "Nb4NiP", "space_group": "P4/mcc", "property": "shifts of the vibrations at Γ with pressure", "method": {"name": "harmonic modes at Γ, from force constants by perturbation theory in r²SCAN, in cells with 2% less and more volume, with the shape and atoms relaxed", "program": "The DFT code, with our own scripts for the modes and their slopes", "known_error": "In our only test on a metal, Sb, the slope was nearly twice the measured one, while in 14 insulators without moments, half of 62 measured slopes, all under 10 cm⁻¹ per GPa, were met within 0.4."}, "notes": ["A Grüneisen parameter is −d ln ν/d ln V, and a slope is that times the frequency over the bulk modulus, both at zero pressure and 0 K.", "In our tests, two codes' Grüneisen parameters differed by up to 0.15 for lines above 170 cm⁻¹, and mostly by up to 0.4 for those from 90 to 150, and none under 90 was compared. For a line near 90 cm⁻¹ that pressure softens fast, they were −5.9 and −4.4.", "In our tests on 20 non-magnetic metals in r²SCAN, 1.5 times the k-points along each axis changed the highest line's Grüneisen parameter by 3% or less in 18, and by 10 and 14% in the other two.", "The k-points can move a metal's low modes far: in our tests a denser mesh raised one by half in one metal, and made a large imaginary one real in another.", "The remaining notes are on the crystal's structure and ground state.", "A real form can lie above another if it is made at high pressure or temperature. DFT can also misrank two forms, as r²SCAN puts rutile above anatase, and hcp Co above bcc."], "caution": "Some of these results are doubtful; see the notes after them.", "values": {"highest_mode_slope_cm-1_per_GPa": 3.3, "highest_mode_gruneisen_parameter": 1.83, "least_gruneisen_parameter_of_modes_from_50_cm-1": 1.1, "modes": [{"frequency_cm-1": 122, "symmetry": "Eg", "allowed_in": "Raman", "gruneisen_parameter": 1.9, "slope_cm-1_per_GPa": 1.1, "kinetic_energy_and_motion": "Nb 97%"}, {"frequency_cm-1": 150, "symmetry": "A2g", "allowed_in": "neither Raman nor infrared", "gruneisen_parameter": 2.2, "slope_cm-1_per_GPa": 1.6, "kinetic_energy_and_motion": "Nb 90%"}, {"frequency_cm-1": 152, "symmetry": "Eu", "allowed_in": "infrared", "gruneisen_parameter": 1.5, "slope_cm-1_per_GPa": 1.1, "kinetic_energy_and_motion": "Nb 91%"}, {"frequency_cm-1": 166, "symmetry": "A2g", "allowed_in": "neither Raman nor infrared", "gruneisen_parameter": 1.1, "slope_cm-1_per_GPa": 0.9, "kinetic_energy_and_motion": "Nb 93%"}, {"frequency_cm-1": 167, "symmetry": "Eu", "allowed_in": "infrared", "gruneisen_parameter": 1.1, "slope_cm-1_per_GPa": 0.9, "kinetic_energy_and_motion": "Nb 86%"}, {"frequency_cm-1": 167, "symmetry": "Eg", "allowed_in": "Raman", "gruneisen_parameter": 1.3, "slope_cm-1_per_GPa": 1.1, "kinetic_energy_and_motion": "Nb 88%"}, {"frequency_cm-1": 172, "symmetry": "B2u", "allowed_in": "neither Raman nor infrared", "gruneisen_parameter": 1.75, "slope_cm-1_per_GPa": 1.5, "kinetic_energy_and_motion": "Nb 100%"}, {"frequency_cm-1": 172, "symmetry": "B1u", "allowed_in": "neither Raman nor infrared", "gruneisen_parameter": 2.41, "slope_cm-1_per_GPa": 2.0, "kinetic_energy_and_motion": "Nb 100%"}, {"frequency_cm-1": 174, "symmetry": "Eu", "allowed_in": "infrared", "gruneisen_parameter": 1.88, "slope_cm-1_per_GPa": 1.6, "kinetic_energy_and_motion": "Nb 97%"}, {"frequency_cm-1": 177, "symmetry": "B2g", "allowed_in": "Raman", "gruneisen_parameter": 2.05, "slope_cm-1_per_GPa": 1.8, "kinetic_energy_and_motion": "Nb 100%"}, {"frequency_cm-1": 183, "symmetry": "A2u", "allowed_in": "infrared", "gruneisen_parameter": 1.33, "slope_cm-1_per_GPa": 1.2, "kinetic_energy_and_motion": "Ni 87%"}, {"frequency_cm-1": 188, "symmetry": "B1g", "allowed_in": "Raman", "gruneisen_parameter": 2.09, "slope_cm-1_per_GPa": 1.9, "kinetic_energy_and_motion": "Nb 100%"}, {"frequency_cm-1": 207, "symmetry": "A1g", "allowed_in": "Raman", "gruneisen_parameter": 2.16, "slope_cm-1_per_GPa": 2.2, "kinetic_energy_and_motion": "Nb 100%"}, {"frequency_cm-1": 209, "symmetry": "A1u", "allowed_in": "neither Raman nor infrared", "gruneisen_parameter": 2.58, "slope_cm-1_per_GPa": 2.6, "kinetic_energy_and_motion": "Nb 100%"}, {"frequency_cm-1": 212, "symmetry": "B1g", "allowed_in": "Raman", "gruneisen_parameter": 1.76, "slope_cm-1_per_GPa": 1.8, "kinetic_energy_and_motion": "Nb 100%"}, {"frequency_cm-1": 218, "symmetry": "A1g", "allowed_in": "Raman", "gruneisen_parameter": 1.48, "slope_cm-1_per_GPa": 1.6, "kinetic_energy_and_motion": "Nb 100%"}, {"frequency_cm-1": 222, "symmetry": "B2g", "allowed_in": "Raman", "gruneisen_parameter": 1.54, "slope_cm-1_per_GPa": 1.7, "kinetic_energy_and_motion": "Nb 100%"}, {"frequency_cm-1": 231, "symmetry": "Eg", "allowed_in": "Raman", "gruneisen_parameter": 1.77, "slope_cm-1_per_GPa": 2.0, "kinetic_energy_and_motion": "Ni 93%"}, {"frequency_cm-1": 251, "symmetry": "A2u", "allowed_in": "infrared", "gruneisen_parameter": 1.81, "slope_cm-1_per_GPa": 2.2, "kinetic_energy_and_motion": "P 92%; stretches Nb–P"}, {"frequency_cm-1": 264, "symmetry": "Eu", "allowed_in": "infrared", "gruneisen_parameter": 1.71, "slope_cm-1_per_GPa": 2.2, "kinetic_energy_and_motion": "Ni 71%, Nb 28%"}, {"frequency_cm-1": 293, "symmetry": "A2g", "allowed_in": "neither Raman nor infrared", "gruneisen_parameter": 1.98, "slope_cm-1_per_GPa": 2.8, "kinetic_energy_and_motion": "Ni 92%"}, {"frequency_cm-1": 351, "symmetry": "Eg", "allowed_in": "Raman", "gruneisen_parameter": 1.75, "slope_cm-1_per_GPa": 3.0, "kinetic_energy_and_motion": "P 91%; stretches Nb–P"}, {"frequency_cm-1": 360, "symmetry": "A2g", "allowed_in": "neither Raman nor infrared", "gruneisen_parameter": 1.93, "slope_cm-1_per_GPa": 3.4, "kinetic_energy_and_motion": "P 91%; stretches P–P and Nb–P"}, {"frequency_cm-1": 377, "symmetry": "Eu", "allowed_in": "infrared", "gruneisen_parameter": 1.83, "slope_cm-1_per_GPa": 3.3, "kinetic_energy_and_motion": "P 83%, Nb 17%; stretches Nb–P"}], "bulk_modulus_GPa": 206, "percent_change_of_axes_for_1_percent_of_volume": {"a": 0.33, "c": 0.33}}, "structure": {"cell": {"a": 6.142, "c": 4.963}, "sites": [["Nb", "8m", 0.1625, 0.3381, 0], ["Ni", "2a", 0, 0, 0.25], ["P", "2c", 0.5, 0.5, 0.25]], "relaxed_in": "r²SCAN", "starting_structure": "a calculated one from the Materials Project"}, "ground_state": {"method": "r²SCAN", "program": "dft", "energy_above_hull_meV_per_atom": 107, "magnetic_order": "none"}, "notes_on_the_results": {"notes": ["If it's really a metal, free electrons largely hide the infrared lines.", "A separate calculation of its harmonic spectrum, by frozen waves, found no imaginary mode at its own wavevectors.", "The remaining notes are on the crystal's structure and ground state.", "The crystal lies 107 meV per atom above another structure of this formula, one from our own calculations in space group P4/nbm."]}, "run_times": {"this_property": ["r²SCAN relaxation in a fixed cell, 5 runs (12 atoms, 448 k-points): from 7 s to 13 s (both of those: 3 steps) on 16 vCPUs, summing to 52 s.", "r²SCAN DFPT Γ-point phonons with their ground state, 3 runs (12 atoms, 448 k-points): 11 to 14 min each on 16 vCPUs (AMD EPYC), summing to 38 min.", "Together these used 10 vCPU-hours."]}}